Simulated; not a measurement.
{"formula": "YSc2RhPd2Sn3", "space_group": "Amm2", "property": "optical response and colour of a metal", "method": {"name": "r²SCAN", "program": "dft", "known_error": "In our tests on 21 metals, its reflectance near 633 nm missed the measured one by 4 percentage points in the median, but by 19 to 28 in copper, TiN and AuAl₂, and in an earlier test by 38 in VN."}, "notes": ["The spectrum is that of independent particles, without local fields or spin–orbit coupling. The free electrons' damping isn't calculated, but taken as 0.1 eV. The transitions between bands are smeared by 0.1 eV, and their lifetimes, which would smooth peaks and dips, are left out.", "A reflectance is a flat surface's at normal incidence, and the colour is that of its mirror reflection in daylight. They and ε are means over polarisations. The film is free-standing and has that mean ε, and the sunlight is AM1.5G. The sphere is far smaller than the wavelength, and a value for a range is a mean over photon energy. The dip is the lowest clear local minimum from 390 to 750 nm, and its place is only rough.", "The lowest plasmon is taken as the first energy at which ε₁ rises through zero with an ε₂ under 2, or under 5 if that zero is sharp. The strongest peak of energy loss can lie far higher. Over 8 eV ε₁ often grazes zero, so the plasmon can be many eV wide, and another zero could have counted. Its energy hasn't been tested against measurement."], "caution": "Some of these results are doubtful; see the notes after them.", "structure": {"cell": {"a": 3.613, "b": 13.129, "c": 7.556}, "sites": [["Y", "2a", 0, 0, 0], ["Sc", "4d", 0, 0.1962, 0.4074], ["Rh", "2a", 0, 0, 0.6005], ["Pd", "4e", 0.5, 0.1699, 0.1057], ["Sn", "2b", 0.5, 0, 0.3393], ["Sn", "4e", 0.5, 0.1365, 0.735]], "relaxed_in": "r²SCAN", "starting_structure": "a calculated one from the Open Quantum Materials Database"}, "values": {"unscreened_plasma_energy_of_free_electrons_eV": 2.94, "least_unscreened_plasma_energy_over_polarisations_eV": 1.32, "polarisation_of_plasmon_and_onset": "along a", "lowest_plasmon_eV": 14.33, "interband_onset_eV": null, "reflectance_percent": {"450 nm": 46, "550 nm": 53, "633 nm": 50, "650 nm": 49}, "permittivity_at_633_nm": {"ε1": 13, "ε2": 23}, "dip_in_reflectance": {"wavelength_nm": 440, "reflectance_percent": 46}, "interband_ε2": {"0.5 eV": 3.1, "0.75 eV": 3.9, "1 eV": 12, "1.25 eV": 27, "1.5 eV": 22, "2 eV": 24, "3 eV": 18, "5 eV": 8.1}, "colour_CIELAB": {"L*": 77, "a*": -3, "b*": 5, "C*": 6}, "sunlight_absorbed_by_an_opaque_piece_percent": 48, "daylight_through_a_10_nm_film_percent": 19, "width_of_hyperbolic_range_eV": 0.44, "absorption_of_a_small_sphere_in_water_um2_per_um3": {"400 to 700 nm": 12, "700 to 1350 nm": 3.6}, "mean_interband_ε2_from_800_to_2500_nm": 14}, "ground_state": {"method": "r²SCAN", "program": "dft", "energy_above_hull_meV_per_atom": 14, "magnetic_order": "none"}, "notes_on_the_results": {"notes": ["The free electrons' plasma energy is 2.94 eV (4.7 along a, 1.4 along b and 1.3 along c). The plasmon is given for light polarised along a, where the crystal conducts best. That polarisation's ε₁ first rises through zero at 0.87 eV, but with an ε₂ of 7.8 that is too damped to count as a plasmon. The lowest zero that is sharp, or has little loss, is the plasmon at 14.33 eV.", "Up to 8 eV, the mean ε₂ of the transitions between bands has local peaks of 26 at 1.3 eV and 25 at 2.1 eV. For light polarised along a, the ε₂ of the transitions between bands is already over 1 at 0.3 eV, the lowest energy that is looked at, so no onset is given. A clear window, in which it stays under 1 just above the plasmon, is looked for only where the plasmon lies under 5 eV.", "At 633 nm, by axis, ε is 7.8 + 14i along a, 18 + 28i along b and 12 + 27i along c. Depending on the polarisation, it reflects 42% along a, 55% along b and 54% along c, a contrast of 13 points.", "The absorption of a small sphere of it in water has no strong, clear peak between 0.5 and 5 eV, but rises to 68 μm² per μm³ by 5 eV. The sphere's plasmon needs ε₁ near −3.5 and a small ε₂.", "From 0.36 eV to 0.80 eV the crystal is hyperbolic: ε₁ is negative for one polarisation and positive for another, and in both larger in size than ε₂. The loss matters least at 0.51 eV, where ε is −66 + 19i along a, 20 + 3.1i along b and 15 + 5.1i along c. Its lower end is set by the positive ε₁, and just beyond it ε is 7.9 + 9.0i along b. Its upper end is set by the negative ε₁, and just beyond it ε is −6.9 + 7.6i along a.", "Its free electrons move almost only along one direction. Such a metal often opens a gap by a Peierls distortion, which needs a larger cell or less symmetry than the relaxation allows."]}, "run_times": {"this_property": ["r²SCAN single point with independent-particle optics (9 atoms, 336 k-points, 84-point k-mesh for the optics, 148 bands, k·p interpolation between the k-points): 1.9 min on 4 vCPUs (AMD EPYC)."]}}